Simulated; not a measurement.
{"material": "amorphous SiO₂/largely crystalline HfO₂ with an oxide layer of 75% W and 25% Lu", "family": "dipole layers between amorphous silica and largely crystalline hafnia", "design": {"dopant": "Lu", "codopant": "W", "share": 75}, "added_cations_1e14_per_cm2": {"Lu": 1.81, "W": 5.44}, "method": "Learned potentials made this structure. NEP89 quenched the two films, and PET-MAD relaxed them, and then, with every mass set to 25 u, melted the middle of the stack at 5000 K, held it at 3200 K for 4.5 ps, cooled it to 1400 K in 9 ps and then to 100 K, and relaxed it. r²SCAN at 500 eV (PAW, Γ point, dipole correction) then relaxed it for up to 12 steps, towards 0.12 eV/Å. Atoms tagged 0 stayed where the potentials put them, and those tagged 2 moved as one body. The undoped stacks' and crystalline oxides' values were calculated beforehand in the DFT code, with the same PAW files. A threshold shift is the vacuum step of a blank, which is the same stack with a layer of HfO₂, less this stack's.", "check_against_measurements": "This method missed its check: for six elements, differences between mean shifts were 0.32 V off, where 0.25 was allowed and predicting no change gives 0.44. That supports a large change's direction, and not its size. The other quantities are unchecked. No measured shift was compared for Lu. No measured shift was compared for W.", "limits": "There is no silicon channel, gate metal or fixed charge, and the layer was put at the interface by hand. The potentials have no explicit long-range electrostatics. PET-MAD's energies favour large dipoles more than r²SCAN's do, so it probably exaggerates differences between layers. The slab's free faces can set its gap. The melt's height is fixed by an assumed volume for each oxide, which the added thickness mostly repeats.", "note": "This is one small glass. Its step scatters from glass to glass by 0.6 to 1.2 V, depending on the layer, so only the mean of many is a prediction. A state's shares are as the DFT code divides it among the atoms, and another division would give other shares.", "zero_of_the_shifts": "The blank only adds HfO₂ to HfO₂, which should shift nothing, yet its vacuum step lies 0.26 ± 0.05 V from that of the stack with no layer, for an unknown cause. So the zero of these shifts is unsure by about that much, and those from the blank were mostly more negative than the measured ones. This layer's mean shift is negative from the blank and positive from the stack with no layer, so the calculation doesn't show which way it moves a threshold.", "threshold_shift_of_all_cells_V": {"mean": -0.038, "standard_error": 0.074, "cells": 126, "mean_from_the_stack_with_no_layer": 0.243}, "r2SCAN": {"vacuum_step_hafnia_less_silica_eV": -1.143, "slab_gap_eV": 2.467, "highest_filled_state_shares": {"O": 0.92, "Si": 0.04, "Hf": 0.0, "W": 0.0, "Lu": 0.04}, "lowest_empty_state_shares": {"O": 0.43, "Si": 0.01, "Hf": 0.04, "W": 0.53, "Lu": 0.0}, "threshold_shift_V": -0.275, "largest_force_left_eV_per_angstrom": 0.089, "dopants": {"Lu": {"effective_coordination_number": 5.87, "oxygen_bond_angstrom": 2.234, "share_of_its_oxygens_on_Si": 0.21, "share_of_its_oxygens_on_Hf": 0.29}, "W": {"effective_coordination_number": 4.61, "oxygen_bond_angstrom": 1.836, "share_of_its_oxygens_on_Si": 0.15, "share_of_its_oxygens_on_Hf": 0.46}}, "Si_O_Si_bridges": 45, "oxygens_on_one_Si": 6, "O_O_bonds": 0}, "structure_from_the_learned_potentials": {"cell_angstrom": [10.5, 10.5, 30.0], "elements": "O O O O O O Si O O O O O Si Si O O Si O O Si O O Si Si O O O Si O Si Si O O O O O Si O O O Si O O Si Si Si O Si Si Si Si Si O O Si Si O O O O O Si O O Si O O O O O O O Hf O Hf Hf O Hf Hf Hf O Hf O O O O O O O Hf Hf O Hf Hf O O O O Hf O O O Hf O O O O Hf O O O O O Hf O O O Hf Hf Hf O Hf O O O Hf Hf O O O O O O O O O O Hf Hf O O O Hf O W O O O O O Lu W W O O O O O W O W O O O O O O O O Lu O O W", "tags": "11011101000011110100001111110101011001101010001011111001111110011000000121112121222212212121211121221121211211122111211112222122112212222121112211111111111111111111111111111", "positions_angstrom": [[9.826, 2.654, 11.334], [0.824, 0.559, 12.121], [5.738, 10.232, 6.152], [7.028, 1.989, 19.414], [4.432, 2.166, 19.025], [4.366, 0.803, 10.613], [6.43, 6.566, 7.381], [1.144, 5.539, 11.497], [1.25, 0.537, 7.265], [0.655, 1.933, 5.145], [3.642, 8.702, 6.591], [6.142, 5.999, 8.902], [6.564, 3.252, 12.889], [4.926, 6.531, 9.875], [10.073, 1.296, 8.917], [3.49, 0.725, 13.185], [0.728, 7.141, 7.782], [2.282, 1.935, 9.253], [9.621, 7.134, 5.235], [8.644, 1.46, 8.12], [10.139, 5.967, 7.539], [3.02, 0.403, 5.472], [4.184, 4.508, 12.033], [8.564, 9.786, 11.347], [5.66, 9.255, 13.069], [8.104, 0.826, 11.433], [9.53, 6.89, 11.509], [1.518, 4.731, 12.85], [0.461, 9.756, 5.04], [6.242, 8.302, 11.959], [0.999, 1.764, 8.302], [4.267, 5.247, 10.6], [2.16, 6.698, 7.129], [0.827, 7.18, 9.41], [7.36, 3.385, 11.5], [4.944, 6.432, 6.666], [1.363, 0.512, 5.649], [7.912, 2.39, 9.235], [7.258, 8.989, 10.839], [7.773, 0.113, 7.894], [3.26, 0.618, 9.451], [8.379, 9.39, 5.723], [1.211, 3.141, 12.914], [7.14, 9.61, 6.78], [4.124, 10.233, 6.53], [3.674, 7.267, 7.301], [5.549, 4.506, 12.915], [10.28, 2.947, 6.13], [0.576, 6.981, 10.996], [8.706, 7.46, 12.785], [0.955, 9.793, 11.074], [8.324, 2.306, 10.808], [0.723, 5.315, 14.146], [0.056, 8.493, 7.186], [9.87, 8.713, 5.733], [4.274, 1.534, 12.088], [9.929, 9.646, 10.465], [1.245, 8.307, 11.709], [3.744, 3.006, 11.669], [8.919, 9.086, 12.804], [7.22, 0.744, 15.09], [9.252, 5.818, 6.183], [8.962, 2.128, 6.668], [5.145, 7.558, 11.073], [0.15, 1.973, 12.564], [9.746, 4.379, 5.539], [3.961, 7.389, 8.896], [6.796, 8.162, 7.444], [7.65, 5.815, 6.588], [4.055, 0.388, 8.023], [0.745, 3.134, 7.445], [2.132, 10.027, 9.965], [5.243, 6.681, 23.43], [8.851, 4.226, 20.888], [5.478, 0.398, 19.849], [0.513, 2.693, 17.377], [5.242, 2.797, 24.903], [6.967, 8.184, 20.79], [3.492, 4.093, 24.533], [0.011, 8.059, 20.85], [1.743, 2.797, 24.906], [6.994, 9.344, 24.531], [10.493, 0.314, 23.145], [6.993, 2.843, 22.949], [9.918, 3.742, 15.831], [5.245, 8.049, 24.901], [5.242, 10.489, 24.955], [2.852, 9.426, 15.148], [3.491, 2.842, 22.948], [1.691, 5.614, 19.62], [3.493, 9.343, 24.531], [9.267, 1.414, 16.864], [6.99, 4.093, 24.533], [1.563, 0.258, 19.597], [10.06, 9.66, 19.53], [5.265, 6.871, 21.241], [3.493, 0.315, 23.141], [8.871, 1.674, 21.237], [8.741, 6.679, 23.431], [10.496, 8.094, 22.945], [1.7, 9.311, 20.996], [1.835, 1.637, 21.123], [10.493, 9.341, 24.532], [1.774, 4.178, 21.067], [3.494, 5.566, 23.144], [7.968, 7.918, 18.926], [9.149, 6.756, 14.183], [1.742, 6.679, 23.429], [7.43, 3.094, 16.632], [0.433, 4.136, 18.827], [3.252, 6.988, 19.361], [8.743, 8.048, 24.902], [8.742, 10.49, 24.96], [7.109, 3.324, 20.889], [3.565, 10.17, 19.526], [7.936, 8.292, 16.452], [10.494, 2.841, 22.951], [8.561, 0.693, 19.385], [10.481, 3.11, 20.785], [3.596, 3.111, 20.785], [2.27, 3.632, 16.643], [5.244, 1.43, 23.43], [3.494, 8.092, 22.946], [1.742, 5.239, 24.956], [5.242, 5.239, 24.958], [4.966, 5.938, 19.421], [1.743, 1.429, 23.433], [8.744, 2.798, 24.906], [5.272, 8.976, 16.325], [5.194, 1.748, 21.344], [8.739, 5.239, 24.959], [6.991, 5.565, 23.143], [1.608, 6.791, 21.329], [6.996, 8.094, 22.946], [1.742, 8.047, 24.9], [6.995, 0.317, 23.143], [1.744, 10.488, 24.959], [3.587, 8.475, 20.809], [10.492, 4.093, 24.535], [5.225, 9.5, 21.324], [5.274, 4.324, 20.841], [8.722, 7.228, 21.357], [8.745, 1.43, 23.434], [10.49, 5.565, 23.145], [3.679, 2.741, 17.375], [0.176, 6.456, 16.594], [5.04, 4.028, 16.904], [0.262, 6.998, 19.165], [5.734, 1.84, 12.863], [7.45, 10.088, 20.578], [9.765, 8.224, 17.689], [8.414, 1.957, 15.284], [6.515, 8.523, 17.497], [3.427, 4.495, 19.081], [1.183, 1.254, 15.837], [1.447, 9.574, 17.769], [10.392, 1.697, 19.19], [6.938, 4.655, 18.958], [9.866, 5.546, 15.372], [10.457, 9.12, 15.607], [1.428, 10.001, 16.002], [3.072, 5.071, 13.065], [5.888, 6.413, 17.454], [7.593, 3.302, 14.145], [7.152, 7.112, 12.643], [5.516, 8.135, 19.181], [2.176, 1.781, 18.235], [4.19, 1.507, 16.261], [9.674, 1.669, 13.905], [4.814, 10.352, 14.569], [8.107, 5.542, 16.254], [6.798, 10.275, 18.142], [6.761, 4.689, 17.185]]}, "structure_after_r2SCAN": {"cell_angstrom": [10.5, 10.5, 30.0], "elements": "O O O O O O Si O O O O O Si Si O O Si O O Si O O Si Si O O O Si O Si Si O O O O O Si O O O Si O O Si Si Si O Si Si Si Si Si O O Si Si O O O O O Si O O Si O O O O O O O Hf O Hf Hf O Hf Hf Hf O Hf O O O O O O O Hf Hf O Hf Hf O O O O Hf O O O Hf O O O O Hf O O O O O Hf O O O Hf Hf Hf O Hf O O O Hf Hf O O O O O O O O O O Hf Hf O O O Hf O W O O O O O Lu W W O O O O O W O W O O O O O O O O Lu O O W", "tags": "11011101000011110100001111110101011001101010001011111001111110011000000121112121222212212121211121221121211211122111211112222122112212222121112211111111111111111111111111111", "positions_angstrom": [[10.019, 2.669, 11.248], [0.997, 0.578, 12.107], [5.738, 10.232, 6.152], [7.398, 2.162, 19.248], [4.804, 2.352, 18.847], [4.473, 0.894, 10.561], [6.43, 6.566, 7.381], [1.337, 5.557, 11.414], [1.25, 0.537, 7.265], [0.655, 1.933, 5.145], [3.642, 8.702, 6.591], [6.142, 5.999, 8.902], [6.763, 3.319, 12.872], [4.976, 6.607, 9.873], [10.075, 1.282, 8.903], [3.679, 0.817, 13.154], [0.728, 7.141, 7.782], [2.276, 1.922, 9.268], [9.621, 7.134, 5.235], [8.644, 1.46, 8.12], [10.139, 5.967, 7.539], [3.02, 0.403, 5.472], [4.366, 4.577, 12.06], [8.729, 9.837, 11.282], [5.905, 9.427, 12.918], [8.268, 0.873, 11.399], [9.668, 6.884, 11.48], [1.708, 4.766, 12.774], [0.461, 9.756, 5.04], [6.415, 8.402, 11.841], [0.999, 1.764, 8.302], [4.363, 5.361, 10.666], [2.16, 6.698, 7.129], [0.882, 7.217, 9.39], [7.588, 3.458, 11.505], [4.944, 6.432, 6.666], [1.363, 0.512, 5.649], [7.96, 2.428, 9.231], [7.455, 9.031, 10.714], [7.773, 0.113, 7.894], [3.321, 0.653, 9.456], [8.379, 9.39, 5.723], [1.401, 3.182, 12.833], [7.14, 9.61, 6.78], [4.124, 10.233, 6.53], [3.674, 7.267, 7.301], [5.744, 4.568, 12.907], [10.28, 2.947, 6.13], [0.709, 6.991, 10.974], [8.836, 7.513, 12.719], [1.106, 9.793, 11.08], [8.49, 2.351, 10.772], [0.904, 5.408, 14.023], [0.056, 8.493, 7.186], [9.87, 8.713, 5.733], [4.449, 1.608, 12.04], [10.104, 9.678, 10.431], [1.372, 8.304, 11.714], [3.943, 3.088, 11.643], [9.056, 9.134, 12.736], [7.466, 0.845, 15.052], [9.252, 5.818, 6.183], [8.962, 2.128, 6.668], [5.269, 7.711, 10.98], [0.34, 2.013, 12.495], [9.746, 4.379, 5.539], [3.961, 7.389, 8.896], [6.796, 8.162, 7.444], [7.65, 5.815, 6.588], [4.055, 0.388, 8.023], [0.745, 3.134, 7.445], [2.284, 10.004, 9.985], [5.632, 6.871, 23.264], [9.204, 4.406, 20.713], [5.856, 0.583, 19.677], [0.855, 2.847, 17.24], [5.631, 2.987, 24.738], [7.36, 8.377, 20.632], [3.881, 4.283, 24.368], [0.4, 8.235, 20.686], [2.132, 2.988, 24.74], [7.382, 9.534, 24.365], [10.882, 0.504, 22.979], [7.381, 3.034, 22.783], [10.169, 3.843, 15.746], [5.634, 8.24, 24.736], [5.631, 10.68, 24.79], [3.22, 9.547, 15.078], [3.879, 3.033, 22.783], [2.071, 5.788, 19.453], [3.881, 9.534, 24.365], [9.549, 1.498, 16.804], [7.379, 4.284, 24.368], [1.932, 0.432, 19.456], [10.429, 9.839, 19.396], [5.656, 7.061, 21.098], [3.881, 0.506, 22.976], [9.245, 1.858, 21.068], [9.129, 6.87, 23.266], [10.885, 8.284, 22.779], [2.082, 9.488, 20.845], [2.224, 1.813, 20.964], [10.882, 9.531, 24.367], [2.149, 4.358, 20.902], [3.882, 5.756, 22.979], [8.35, 8.095, 18.761], [9.318, 6.846, 14.109], [2.131, 6.87, 23.263], [7.726, 3.199, 16.604], [0.794, 4.302, 18.677], [3.63, 7.161, 19.231], [9.132, 8.239, 24.737], [9.131, 10.68, 24.795], [7.459, 3.494, 20.724], [3.935, 10.345, 19.359], [8.313, 8.434, 16.289], [10.882, 3.031, 22.786], [8.934, 0.874, 19.2], [10.834, 3.299, 20.625], [3.964, 3.297, 20.632], [2.578, 3.799, 16.497], [5.632, 1.62, 23.265], [3.882, 8.283, 22.781], [2.131, 5.429, 24.791], [5.631, 5.43, 24.792], [5.343, 6.126, 19.293], [2.131, 1.62, 23.267], [9.133, 2.989, 24.74], [5.65, 9.108, 16.167], [5.582, 1.935, 21.173], [9.128, 5.429, 24.794], [7.38, 5.756, 22.978], [1.977, 6.959, 21.166], [7.385, 8.284, 22.78], [2.131, 8.238, 24.734], [7.384, 0.508, 22.978], [2.132, 10.679, 24.793], [3.972, 8.668, 20.649], [10.88, 4.284, 24.37], [5.608, 9.686, 21.154], [5.61, 4.509, 20.728], [9.113, 7.419, 21.195], [9.133, 1.621, 23.269], [10.879, 5.756, 22.98], [4.003, 2.926, 17.224], [0.448, 6.561, 16.465], [5.326, 4.232, 16.659], [0.663, 7.186, 18.994], [5.927, 1.907, 12.811], [7.817, 10.275, 20.396], [10.144, 8.386, 17.536], [8.663, 2.057, 15.249], [6.892, 8.657, 17.336], [3.803, 4.667, 18.898], [1.484, 1.407, 15.694], [1.758, 9.765, 17.606], [10.771, 1.87, 19.046], [7.207, 4.806, 18.84], [10.091, 5.652, 15.273], [10.817, 9.223, 15.421], [1.755, 10.149, 15.833], [3.243, 5.11, 13.085], [6.244, 6.58, 17.307], [7.774, 3.385, 14.136], [7.276, 7.193, 12.553], [5.904, 8.281, 19.036], [2.538, 1.943, 18.079], [4.526, 1.705, 16.097], [9.871, 1.755, 13.837], [5.146, 10.517, 14.48], [8.359, 5.65, 16.122], [7.139, 10.421, 17.975], [7.026, 4.817, 17.06]]}, "run_times": ["melt and quench of 2 cells with the learned potential PET-MAD, 64 runs (173 atoms): 2,756 to 6,761 s each on 4 vCPUs (AMD EPYC, Intel Xeon).", "r²SCAN relaxation, 127 runs (173 atoms): 136 to 1,190 s each on 16 vCPUs (AMD EPYC, Intel Xeon).", "HSE06 single point, 4 runs (173 atoms): 491 to 932 s each on 16 vCPUs (AMD EPYC, Intel Xeon)."]}